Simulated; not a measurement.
{"formula": "Ca[B(OH)4]2·2H2O", "space_group": "P2/c", "property": "effective masses", "method": {"name": "r²SCAN+rVV10 without spin–orbit coupling or phonons, as the bare bands' conductivity masses, averaged over each edge's carriers at 300 K", "program": "The DFT code and BoltzTraP2 26.3.1", "known_error": "We have no test on bands as narrow as its holes', whose masses depend strongly on the functional, and whose real carriers often hop as small polarons, while in our tests the electrons' masses of 12 semiconductors were 8% off HSE06's."}, "notes": ["A carrier's mass is the harmonic mean over directions.", "The distance to the next band is the least at one k-point, among the states within 0.1 eV of the edge.", "The remaining notes are on the crystal's structure and ground state.", "The gap in r²SCAN+rVV10 is typically 20 to 30% too narrow, by our tests."], "values": {"electron_mass_mₑ": 0.56, "electron_masses_by_direction_mₑ": {"at 18° from c": 0.54, "at 18° from the normal to the bc plane": 0.55, "along b": 0.58}, "electron_density_of_states_mass_mₑ": 0.55, "effective_density_of_conduction_states_at_300_K_per_cm3": 1e+19, "conduction_bottom_at": "Γ", "distance_to_the_next_conduction_band_eV": 2.01, "hole_mass_mₑ": 4.5, "hole_masses_by_direction_mₑ": {"at 3° from c": 2.2, "along b": 6.2, "at 3° from the normal to the bc plane": 19}, "hole_density_of_states_mass_mₑ": 5.1, "effective_density_of_valence_states_at_300_K_per_cm3": 2.9e+20, "valence_top_at": "Γ", "distance_to_the_next_valence_band_eV": 0.0}, "structure": {"cell": {"a": 7.819, "b": 6.522, "c": 7.876, "beta": 104.43}, "sites": [["Ca", "2e", 0, 0.033, 0.25], ["H", "4g", 0.085, 0.3406, 0.0135], ["H", "4g", 0.2161, 0.4803, 0.2495], ["H", "4g", 0.3391, 0.1623, 0.8077], ["H", "4g", 0.3554, 0.2313, 0.4148], ["H", "4g", 0.3672, 0.3278, 0.0788], ["H", "4g", 0.3764, 0.0897, 0.1001], ["B", "4g", 0.1846, 0.2733, 0.5705], ["O", "4g", 0.0078, 0.225, 0.9646], ["O", "4g", 0.2286, 0.4817, 0.6336], ["O", "4g", 0.2279, 0.2532, 0.4007], ["O", "4g", 0.2718, 0.1129, 0.6931], ["O", "4g", 0.421, 0.2046, 0.0422]], "relaxed_in": "r²SCAN+rVV10", "starting_structure": "a measured one from the Crystallography Open Database"}, "ground_state": {"method": "r²SCAN+rVV10", "program": "dft", "energy_above_hull_meV_per_atom": 3, "magnetic_order": "none"}, "notes_on_the_results": {"notes": ["The remaining notes are on the crystal's structure and ground state.", "Its volume ends 6% smaller than in the measured structure from which it began. The calculation leaves out thermal and zero-point expansion."]}, "run_times": {"this_property": ["r²SCAN+rVV10 single point with band energies, 5 runs (50 atoms, 24 k-points): from 22 s (bands at 48 k-points) to 36 s (bands at 228 k-points) on 16 vCPUs (AMD EPYC), summing to 2.4 min.", "BoltzTraP2, band interpolation and Boltzmann transport (50 atoms, 10 bands, 409 irreducible k-points): 5 s on 4 vCPUs (Intel Xeon).", "Together these used 38 vCPU-minutes."]}}